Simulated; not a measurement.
{"formula": "NiNbO4", "space_group": "P2/c", "property": "electronic permittivity and Born charges", "method": {"name": "HSE06 perturbation theory, with the ions held, on the structure from r²SCAN+U (U = 2.4 eV on Ni), in its magnetic order", "program": "dft", "known_error": "In our tests of HSE06 on 15 magnetic insulators, beside four in which it gave no value or didn't finish, the electronic permittivity was typically 6% from the measured one, and no crystal's mean error was much over 10%, except in two compounds of Eu, whose values were 20 and 51% too high."}, "notes": ["The indices and the reflectance, at normal incidence, hold well below the gap and above the vibrations, and the polarisability is by Clausius and Mossotti's relation. A single permittivity is a mean over directions, and the single index and the reflectance follow from the mean electronic permittivity. The principal indices are listed lowest first, and the birefringence is their spread.", "Tensors have x along a and y in the plane of a and b, and a Born tensor is that of the atom at its site's listed position, with a row for each direction of the field. An element's sites are numbered in the structure's order.", "The structure's stability wasn't tested in HSE06.", "The remaining notes are on the crystal's structure and ground state.", "In our tests on oxides, the gap in r²SCAN with a U missed measured ones by 0.5 eV on average, and was about as often too wide as too narrow.", "r²SCAN+U can choose the wrong magnetic order, or give one to a crystal that really has none."], "caution": "Some of these results are doubtful; see the notes after them.", "values": {"electronic_permittivity": 7.33, "refractive_index": 2.71, "principal_refractive_indices": [2.449, 2.731, 2.92], "birefringence": 0.471, "reflectance_below_the_gap": 0.212, "electronic_polarisability_Å3_per_formula_unit": 10.1, "electronic_permittivity_tensor": [[7.88, 0, 1.1], [0, 7.46, 0], [1.1, 0, 6.64]], "born_charges_e": [{"site": "Ni", "mean": 3.21, "tensor": [[3.75, 0, 0.66], [0, 3.08, 0], [0.36, 0, 2.78]]}, {"site": "Nb", "mean": 7.61, "tensor": [[7.81, 0, -0.86], [0, 7.44, 0], [0.6, 0, 7.58]]}, {"site": "O1", "mean": -2.49, "tensor": [[-3.2, -2.04, 1.17], [-1.76, -2.44, 0.51], [0.68, 0.13, -1.82]]}, {"site": "O2", "mean": -2.92, "tensor": [[-2.58, -0.86, -1.07], [-1.16, -2.82, 0.22], [-1.16, 0.37, -3.36]]}]}, "structure": {"cell": {"a": 4.539, "b": 5.45, "c": 5.043, "beta": 94.22}, "sites": [["Ni", "2e", 0, 0.1501, 0.25], ["Nb", "2f", 0.5, 0.6889, 0.25], ["O", "4g", 0.231, 0.1024, 0.9116], ["O", "4g", 0.2686, 0.3867, 0.4145]], "relaxed_in": "r²SCAN+U (U = 2.4 eV on Ni)", "starting_structure": "a calculated one from the Alexandria database"}, "ground_state": {"method": "r²SCAN+U", "program": "dft", "energy_above_hull_meV_per_atom": 109, "magnetic_order": "ferromagnetic"}, "notes_on_the_results": {"notes": ["Where the gap without exact exchange is narrow or closed, as it is here, HSE06's electronic permittivity can be far off."]}, "run_times": {"this_property": ["HSE06 single point (12 atoms, 60 k-points, spin-polarised): 2.2 min on 16 vCPUs (AMD EPYC).", "HSE06 DFPT permittivity and Born charges with their ground state (12 atoms, 60 k-points, further k-points of its own for the field's response, spin-polarised): 5.5 min on 16 vCPUs (AMD EPYC).", "Together these used 2.1 vCPU-hours."]}}